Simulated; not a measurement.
{"formula": "CsTlSeO3", "space_group": "P-3m1", "property": "spin–orbit splittings at the band edges", "method": {"name": "r²SCAN with spin–orbit coupling", "program": "dft", "known_error": "In our tests on 11 semiconductors with no atom heavier than tellurium, r²SCAN's split-off energies were typically 5% under the measured ones (in Carrier and Wei, arXiv:cond-mat/0403409), while its gaps are usually too narrow, and its spin splittings have had only one test against measurement (Sakano et al., arXiv:1205.3005)."}, "notes": ["The bands, and so the gap, were made self-consistent with spin–orbit coupling, with no atom moved.", "The crystal has an inversion, which with time reversal keeps every level twofold, so no band's spins are split.", "Coordinates of k are in the reciprocal axes of the conventional cell.", "The remaining notes are on the crystal's structure and ground state.", "The gap in r²SCAN is typically 20 to 30% too narrow, by our tests.", "With spin–orbit coupling a gap in r²SCAN is usually too narrow, so it needn't be nearer the real one than the gap without."], "structure": {"cell": {"a": 6.397, "c": 7.539}, "sites": [["Cs", "2d", "1/3", "2/3", 0.1572], ["Tl", "1a", 0, 0, 0], ["Tl", "1b", 0, 0, 0.5], ["Se", "2d", "1/3", "2/3", 0.6685], ["O", "6i", 0.1941, 0.8059, 0.764]], "relaxed_in": "r²SCAN", "starting_structure": "a guess, made by putting other elements into another crystal's structure, and relaxing or resizing it with learned potentials"}, "values": {"r²SCAN_gap_without_the_coupling_eV": 3.19, "r²SCAN_gap_with_the_coupling_eV": 2.92, "valence_top_at": "near k = (0, 0, 0.29)", "conduction_bottom_at": "Γ", "valence_spin_splitting_meV": 0, "valence_spin_splitting_coefficient_α_eV_Å": 0, "conduction_spin_splitting_meV": 0, "conduction_spin_splitting_coefficient_α_eV_Å": 0}, "ground_state": {"method": "r²SCAN", "program": "dft", "energy_above_hull_meV_per_atom": 6, "magnetic_order": "none"}, "notes_on_the_results": {"notes": ["Without the coupling, neither edge is a threefold level that lies clear of the other bands, so no split-off energy is given."]}, "run_times": {"this_property": ["r²SCAN+SOC single point with band energies (12 atoms, 36 k-points, with a search for the band edges over many further k-points): 7 s on 16 vCPUs (AMD EPYC)."]}}